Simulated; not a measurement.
{"formula": "SbPO4", "space_group": "P2_1/m", "property": "point defect", "of": {"defect": "Te on Sb's site"}, "method": {"name": "r²SCAN+rVV10 supercell at one k-point, searched from several starting structures in PBEsol, corrected for its size, and set against HSE06's band edges", "program": "VASP 6.6.1, with our DFT code for the band edges and the permittivity, and pydefect 0.10.1 for the correction", "known_error": "Twenty donors' levels were 0.15 eV from measured ones on average, but the seven deeper than 0.1 eV were 0.4 off and the worst 1.4; formation energies were 0.5 eV off for Schottky and Frenkel pairs, nearly all in halides, and a like calculation of neutral oxygen vacancies was 0.8 eV off."}, "notes": ["Charges from +1 to −3 were calculated, in a supercell of 48 atoms whose images lie 9.5 Å apart. There, at one mean-value k-point, away from Γ, VASP relaxed 19 defect structures with PBEsol, and then, with r²SCAN+rVV10, the best at each charge that the defect held. A relaxation stops, often at its first step in the second functional, once it is predicted to gain under 4 meV more in the first or 8 meV in the second, and that gain is counted. One that runs out of steps may have up to 50 meV left. The size correction (after Kumagai and Oba) uses a static permittivity of 6 to 33 by axis.", "Only the nearest neighbours are listed, so longer bonds may be left out.", "The remaining notes are on the crystal's structure and ground state.", "The gap in r²SCAN+rVV10 is typically 20 to 30% too narrow, by our tests."], "caution": "Some of these results are doubtful; see the notes after them.", "values": {"stable_charges": null, "transition_levels": null, "formation_energy_with_fermi_level_at_valence_band_top_eV": null, "formation_energy_with_fermi_level_in_mid_gap_eV": null}, "structure": {"cell": {"a": 4.728, "b": 6.761, "c": 5.069, "beta": 94.91}, "sites": [["Sb", "2e", 0.2044, 0.25, 0.1733], ["P", "2e", 0.7227, 0.25, 0.6083], ["O", "2e", 0.3948, 0.25, 0.5523], ["O", "2e", 0.8277, 0.25, 0.3251], ["O", "4f", 0.1758, 0.5698, 0.2301]], "relaxed_in": "r²SCAN+rVV10", "starting_structure": "a calculated one from the Materials Project"}, "ground_state": {"method": "r²SCAN+rVV10", "program": "our DFT code", "energy_above_hull_meV_per_atom": 0, "magnetic_order": "none"}, "notes_on_the_results": {"notes": ["The band edges are HSE06's, by our DFT code, 5.5 eV apart. Aligned by the mean electrostatic potential, HSE06's valence-band top lies 0.52 eV below r²SCAN+rVV10's, and its conduction-band bottom 0.38 eV above r²SCAN+rVV10's, whose gap is 4.56 eV with the supercell's settings. These values leave out spin–orbit coupling, which narrows the ground state's gap by 0.03 eV. Unless it is said below, a deep level stays put while those edges move, so its depth changes by that edge's shift.", "The defect's levels aren't settled, since at a charge of −3 the whole cell rearranged. Started from the same rearrangement, the perfect supercell gains nothing that matters in PBEsol, so the rearrangement is the defect's own, and reaches too far for this cell.", "The study goes on without counting those runs of the defect, so none of the numbers below is settled. That leaves no calculated state at a charge of −3, though one there may be stable. It may lie far lower, so any formation energy below may be far too high, and any charge beyond those that were calculated is a guess. As the Fermi level rises through the gap, the defect's charge goes from +1 to 0, then −1, then −2. (+1/0) lies 3.07 eV above the valence-band top and 2.39 eV below the conduction-band bottom. (0/−1) lies 3.34 eV above the valence-band top and 2.12 eV below the conduction-band bottom. (−1/−2) lies 4.17 eV above the valence-band top and 1.29 eV below the conduction-band bottom. A missing state could only deepen the donor level.", "At a charge of +1, it has 4 O at 1.91 to 2.11 Å, where Sb had 4 O at 2.00 to 2.19 Å. At a charge of 0, with one unpaired electron and 67% of the atoms' spin on one Te, it has 4 O at 1.99 to 2.41 Å, where Sb had 4 O at 2.00 to 2.19 Å. At a charge of −1, it has 3 O at 2.02 to 2.20 Å, where Sb had 4 O at 2.00 to 2.19 Å (of which 1 O is now 3.00 Å away), and lies 0.3 Å off the site, and one O atom has moved 1.2 Å away from the defect's site. At a charge of −2, with one unpaired electron and 76% of the atoms' spin on one Te, it has 2 O at 2.23 to 2.26 Å, where Sb had 4 O at 2.00 to 2.19 Å (of which 2 O are now 2.80 to 3.05 Å away), and one O atom has moved 1.2 Å away from the defect's site.", "Formation energy, not settled: 1.02 eV with the Fermi level in mid-gap (−1.71 eV at the valence-band top and −2.05 eV at the conduction-band bottom), under the conditions of growth that favour the defect most, with chemical potentials, counted from the elements at 0 K, of 0.00 eV for Te and −1.65 eV for Sb, in equilibrium with elemental Te, solid Sb₂P₄O₁₃ (structure by analogy) and solid P₂Te₂O₉ from the Materials Project. Where the energy is below zero, the defect would form until it had moved the Fermi level.", "At a charge of 0 the defect can capture a hole from the valence-band top, which frees 3.07 eV. Its luminescence isn't settled, since its levels aren't, so these numbers are only for information. The atoms then move, by 4.4 amu^½ Å in mass-weighted distance, and give 1.91 eV to phonons, so the emission peaks at 1.17 eV. Of that relaxation, 0.43 eV is the correction for the cell's size, mostly for the ions' polarisation beyond it. The motion and its forces are only those within the cell. By the forces that set off that motion, the phonons' mean energy is 53 meV, and so the Huang–Rhys factor is 36. That makes the band 0.75 eV wide at half its height in the cold, and 0.85 eV at 300 K. The two states' parabolas cross 0.18 eV up, which is the classical barrier to capture without light. Any error in HSE06's gap passes into these energies.", "At a charge of −1 and −3 at least one starting structure didn't settle, or rearranged the whole cell, and is left out.", "These further numbers aren't settled. A state at a charge of −3 isn't counted, since the whole cell rearranged. If it is counted, then by r²SCAN+rVV10's own states, at +1, 0, −1, −2 and −3, (−1/−3) lies 1.86 eV below the conduction-band bottom."]}, "run_times": {"this_property": ["Our DFT code, r²SCAN single point, 2 runs (12 atoms): 7 s (60 k-points) and 16 s (240 k-points) on 4 vCPUs (AMD EPYC).", "Our DFT code, r²SCAN single point with band energies (12 atoms, 60 k-points, bands at 128 k-points): 8 s on 16 vCPUs (AMD EPYC).", "Our DFT code, r²SCAN single point with band energies, 2 runs (12 atoms): 8 s (108 k-points, bands at 4 k-points) and 10 s (60 k-points, bands at 29 k-points) on 4 vCPUs (AMD EPYC).", "Our DFT code, HSE06 single point with band energies (12 atoms, 45 k-points, bands at 6 k-points): 54 s on 16 vCPUs (AMD EPYC).", "Our DFT code, r²SCAN DFPT Γ-point phonons, permittivity and Born charges with their ground state (12 atoms, 60 k-points, further k-points of its own for the field's response): 22 s on 16 vCPUs (AMD EPYC).", "pydefect, finite-size charge corrections, 22 runs: 2 to 4 s each on 4 vCPUs (AMD EPYC), summing to 50 s.", "Its runs, timed or not, include those on the perfect crystal, and any on an element, but not those behind its hull of competing phases."]}}